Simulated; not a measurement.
{"formula": "HfZn2Al3", "space_group": "Cmmm", "property": "orbital make-up of the electronic states", "method": {"name": "r²SCAN, with Löwdin's projections of the states", "program": "our DFT code", "known_error": "In our tests on 61 crystals, our DFT code and VASP agreed within 0.05 eV on a centre and 1 point on a share nine times in ten, but another choice of orbitals often changes a share by 10 to 60% of itself, and typically moves a centre by 0.1 eV, or by 0.3 for an early metal's d and 0.7 for a metal's p."}, "notes": ["Our DFT code projects the states on free atoms' orbitals, made orthogonal by Löwdin's method, and our own script averages over energy, so counts and shares are approximate.", "A shell's centre is the mean energy of the middle 80% of its filled states, over all its element's atoms, and its marks are the means around their 10% and 90% points. Its count includes its share of the bonds, so a formally empty shell has one too.", "In our tests against measurement (in arXiv:1505.05245 and arXiv:2007.11150), r²SCAN put the d states of Zn and Cd 1.6 to 3.2 eV too high.", "Energies are from the Fermi level, and states are counted down to −17 eV. A shell may have gaps between its marks, so its centre is a mean and needn't be a level. Weight in a distant band can pull a mark far out, and the centre too.", "Densities of states are of both spins, and are converged to about 5%, except beside narrow peaks and in dips. Those at the Fermi level are averaged over about 0.1 eV, so beside a steep edge they take in its tail.", "The rest of the states lies in shells that aren't named, such as most elements' outer s, or in no orbital, as between the atoms. Most metals' empty p shells aren't projected on, so their neighbours' counts and shares take in part of that weight.", "These states are calculated without spin–orbit coupling, which would split Hf 5d."], "values": {"filled_shells": {"Hf 5d": {"electrons_per_atom": 3.7, "centre_eV": -2.42, "lower_mark_eV": -6.0, "upper_mark_eV": -0.5}, "Zn 3d": {"electrons_per_atom": 9.9, "centre_eV": -7.92, "lower_mark_eV": -8.2, "upper_mark_eV": -7.5}, "Al 3p": {"electrons_per_atom": 2.5, "centre_eV": -3.94, "lower_mark_eV": -8.3, "upper_mark_eV": -1.0}}, "states_at_the_fermi_level_per_eV_per_atom": 0.25, "mean_states_per_eV_per_atom_in_ranges_from_the_fermi_level": {"−1.5 to 0 eV": 0.34, "−0.3 to 0 eV": 0.3, "0 to 0.3 eV": 0.21, "0 to 1.5 eV": 0.37}, "shares_at_the_fermi_level_percent": {"Hf 5d": 42, "Al 3p": 37, "Zn 3d": 2, "the rest": 20}, "states_at_the_fermi_level_per_eV_per_atom_of_its_element": {"Hf 5d": 0.62, "Zn 3d": 0.012, "Al 3p": 0.18}}, "structure": {"cell": {"a": 3.986, "b": 12.167, "c": 3.967}, "sites": [["Hf", "2a", 0, 0, 0], ["Zn", "4i", 0, 0.3284, 0], ["Al", "2c", 0.5, 0, 0.5], ["Al", "4j", 0, 0.1709, 0.5]], "relaxed_in": "r²SCAN", "starting_structure": "a calculated one from the Alexandria database"}, "ground_state": {"method": "r²SCAN", "program": "our DFT code", "energy_above_hull_meV_per_atom": 64, "magnetic_order": "none"}, "notes_on_the_results": {"notes": ["Within 1.5 eV of the Fermi level the density of states, per eV and atom and averaged over about 0.1 eV, is highest (0.68) at +1.30 eV. Within 1.5 eV of the Fermi level it is lowest (0.20) at +0.35 eV."]}, "run_times": {"this_property": ["Our DFT code, r²SCAN single point with density of states (6 atoms, 9×9×9 k-mesh, 17×17×17 k-mesh for the density of states): 18 s on 16 vCPUs (AMD EPYC)."]}}